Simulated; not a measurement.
{"formula": "SnWO4", "space_group": "Pnna", "property": "infrared spectrum", "method": {"name": "r²SCAN, from the harmonic vibrations at Γ and the Born charges", "program": "dft", "known_error": "In our tests of r²SCAN on 200 measured infrared and Raman lines of 41 crystals, half of the frequencies were within 1.6% and nine in ten within 7%, soft ones worst, but no intensity was compared with a measurement."}, "notes": ["By symmetry, the optical modes are 8Ag + 9B1g + 10B2g + 9B3g, seen in Raman spectra alone; 8B1u + 9B2u + 8B3u, seen in infrared spectra alone; and 8Au, seen in neither.", "The lines are at their harmonic, transverse frequencies, and a negative one is imaginary. Stability away from Γ wasn't calculated. Only some are described one by one, mostly the strongest. Intensities are areas, averaged over directions and for a mole of the formula as it's written. A relative one has the largest as 100, and is null where symmetry forbids the line. Brackets give the direction of the field that is absorbed. Only the main shares of the kinetic energy are given. A line with no motion named may still stretch bonds.", "The values leave out spin–orbit coupling.", "The remaining notes are on the crystal's structure and ground state.", "The gap in r²SCAN is typically 20 to 30% too narrow, by our tests."], "caution": "Some of these results are doubtful; see the notes after them.", "values": {"infrared_active_lines": 25, "strongest_line_cm-1": 512, "its_intensity_km_per_mol": 2235, "total_intensity_km_per_mol": 10636, "highest_polar_longitudinal_frequency_cm-1": 854, "lines": [{"frequency_cm-1": -10, "symmetry": "B2u (∥ b)", "relative_intensity": 14, "raman_active": false, "kinetic_energy": "Sn 85%"}, {"frequency_cm-1": 287, "symmetry": "B3u (∥ a)", "relative_intensity": 54, "raman_active": false, "kinetic_energy": "O 84%"}, {"frequency_cm-1": 349, "symmetry": "B1u (∥ c)", "relative_intensity": 30, "raman_active": false, "kinetic_energy": "O 88%"}, {"frequency_cm-1": 373, "symmetry": "B2u (∥ b)", "relative_intensity": 26, "raman_active": false, "kinetic_energy": "O 74%, W 23%"}, {"frequency_cm-1": 512, "symmetry": "B2u (∥ b)", "relative_intensity": 100, "raman_active": false, "kinetic_energy": "O 93%", "motion": "stretches W–O"}, {"frequency_cm-1": 542, "symmetry": "B1u (∥ c)", "relative_intensity": 42, "raman_active": false, "kinetic_energy": "O 92%", "motion": "stretches W–O"}, {"frequency_cm-1": 670, "symmetry": "B1u (∥ c)", "relative_intensity": 61, "raman_active": false, "kinetic_energy": "O 97%", "motion": "stretches W–O"}, {"frequency_cm-1": 713, "symmetry": "B3u (∥ a)", "relative_intensity": 47, "raman_active": false, "kinetic_energy": "O 97%", "motion": "stretches W–O"}, {"frequency_cm-1": 761, "symmetry": "B3u (∥ a)", "relative_intensity": 18, "raman_active": false, "kinetic_energy": "O 99%", "motion": "stretches W–O"}, {"frequency_cm-1": 975, "symmetry": "Au", "relative_intensity": null, "raman_active": false, "kinetic_energy": "O 98%", "motion": "stretches W–O"}], "all_absorbing_lines_cm-1": [-10, 54, 75, 106, 107, 155, 155, 163, 194, 222, 269, 274, 287, 307, 312, 349, 373, 418, 449, 512, 542, 670, 713, 761, 787], "their_relative_intensities": [14, 9, 2, 2, 16, 7, 5, 1, 6, 14, 0, 3, 54, 1, 8, 30, 26, 3, 2, 100, 42, 61, 47, 18, 5]}, "structure": {"cell": {"a": 5.629, "b": 11.713, "c": 5.017}, "sites": [["Sn", "4c", 0.25, 0, 0.2132], ["W", "4d", 0.6616, 0.25, 0.25], ["O", "8e", 0.0965, 0.1049, 0.8988], ["O", "8e", 0.1311, 0.7036, 0.999]], "relaxed_in": "r²SCAN", "starting_structure": "a measured one from the Crystallography Open Database"}, "ground_state": {"method": "r²SCAN", "program": "dft", "energy_above_hull_meV_per_atom": 2, "magnetic_order": "none"}, "notes_on_the_results": {"notes": ["The Born charges, as means over directions and each element's atoms, are 3.67 for Sn, 8.09 for W and −2.94 for O.", "The lowest vibration at Γ, at 10i cm⁻¹, is too near zero to tell whether the crystal would distort."]}, "run_times": {"this_property": ["r²SCAN DFPT Γ-point phonons, permittivity and Born charges with their ground state (24 atoms, 48 k-points, 256-point k-mesh for the field's response in a reduced basis): 7.1 min on 16 vCPUs (AMD EPYC)."]}}